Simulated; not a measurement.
{"formula": "BaSi3", "space_group": "P6_3/mmc", "property": "plasma frequency and Fermi velocity", "method": {"name": "r²SCAN", "program": "The DFT code and BoltzTraP2 26.3.1", "known_error": "In our tests on 28 metals, its plasma frequencies missed the measured ones by 13% in the median and were mostly too high, most of all in the magnets Fe and FeSn, at 1.7 and 2.6 times the measured."}, "notes": ["BoltzTraP2 interpolated the bands from 600 irreducible k-points. The sums over the Fermi surface are at 300 K, without spin–orbit coupling. The plasma frequency is Drude's, unscreened. All electrons are taken to have one mean free path λ, which isn't calculated. Correlations that make electrons heavier are left out."], "caution": "Some of these results are doubtful; see the notes after them.", "values": {"plasma_frequency_eV": 5.89, "rms_fermi_velocity_1e5_m_per_s": 9.16, "resistivity_times_mean_free_path_1e-16_ohm_m2": 14.8, "lowest_plasma_frequency_eV": 2.73, "highest_plasma_frequency_eV": 9.44, "resistivity_times_mean_free_path_along_best_axis_1e-16_ohm_m2": 6.59, "resistivity_times_mean_free_path_along_worst_axis_1e-16_ohm_m2": 39.3}, "structure": {"cell": {"a": 6.881, "c": 4.573}, "sites": [["Ba", "2c", "1/3", "2/3", 0.25], ["Si", "6h", 0.8806, 0.7612, 0.25]], "relaxed_in": "r²SCAN", "starting_structure": "a calculated one from the Alexandria database"}, "ground_state": {"method": "r²SCAN", "program": "dft", "energy_above_hull_meV_per_atom": 116, "magnetic_order": "none"}, "notes_on_the_results": {"notes": ["The plasma frequency is 2.73 eV in the ab plane and 9.44 along c, with a root mean square of 5.89. On their own k-mesh, these sums have 0.37 states per eV and atom at the Fermi level.", "The resistivity times λ is 39.3 × 10⁻¹⁶ Ω m² in the ab plane and 6.59 along c, with a harmonic mean of 14.8.", "Its free electrons move almost only along one direction. Such a metal often opens a gap by a Peierls distortion, which needs a larger cell or less symmetry than the relaxation allows."]}, "run_times": {"this_property": ["r²SCAN single point with band energies, 2 runs (8 atoms, 324 k-points): 12 s (bands at 48 k-points) and 14 s (bands at 112 k-points) on 4 vCPUs (Intel Xeon).", "r²SCAN single point with band energies, 5 runs (8 atoms, 324 k-points): from 6 s (bands at 320 k-points) to 10 s (bands at 600 k-points) on 16 vCPUs (Intel Xeon), summing to 40 s.", "BoltzTraP2, band interpolation and Boltzmann transport, 4 runs (8 atoms, 4 bands): from 5 s (48 irreducible k-points) to 9 s (600 irreducible k-points) on 4 vCPUs (AMD EPYC), summing to 26 s.", "Together these used 14 vCPU-minutes."]}}